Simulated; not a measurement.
{"formula": "Bi3TiO7", "space_group": "C222_1", "property": "Bader charges", "method": {"name": "r²SCAN, with Bader's analysis of the density", "program": "our DFT code", "known_error": "In our tests on over 100 crystals, our DFT code's and VASP's mean charges of an element differed by 0.01 e in the median, and by about 0.3 e at most, in perchlorates, where our DFT code's match a calculation with all the electrons."}, "notes": ["Sites are numbered by element in the order of the structure's list, and are given only where an element's atoms differ by 0.05 e or more.", "A Bader charge is not an oxidation state: in a salt it's usually smaller, and in an alloy it also counts how the atoms share the space.", "Our own script averages the atoms' charges, and gives any maximum of the density on a bond between two like atoms of a non-metal or metalloid to those atoms.", "Electrons between the atoms, as in an electride, count as an atom's unless the density has a maximum there.", "The values leave out spin–orbit coupling.", "The remaining notes are on the crystal's structure and ground state.", "Without a U, r²SCAN can turn an insulating oxide or halide with moments into a metal.", "r²SCAN can give a metal moments that are too large, or that the real one lacks, and can choose the wrong order."], "caution": "The crystal's structure or ground state is in some doubt; see the notes after the results.", "structure": {"cell": {"a": 7.759, "b": 10.573, "c": 7.514}, "sites": [["Bi", "4a", 0.0512, 0, 0], ["Bi", "8c", 0.2344, 0.2649, 0.7602], ["Ti", "4a", 0.5126, 0, 0], ["O", "4b", 0, 0.1411, 0.25], ["O", "4b", 0, 0.5575, 0.25], ["O", "4b", 0, 0.8559, 0.25], ["O", "8c", 0.17, 0.3685, 0.0464], ["O", "8c", 0.2055, 0.3813, 0.4634]], "relaxed_in": "r²SCAN", "starting_structure": "a calculated one from the Alexandria database"}, "values": {"mean_charges_e": {"Bi": 2.05, "Ti": 2.34, "O": -1.21}, "charges_of_unlike_sites_e": {"Bi1": 1.96, "Bi2": 2.1}, "mean_basin_volumes_Å3": {"Bi": 17.0, "Ti": 7.2, "O": 13.7}}, "ground_state": {"method": "r²SCAN", "program": "our DFT code", "energy_above_hull_meV_per_atom": 68, "magnetic_order": "ferromagnetic", "kind_of_order_is_decided_in_this_method": false}, "notes_on_the_results": {"notes": ["The remaining notes are on the crystal's structure and ground state.", "The magnetic order is undecided, since the lowest states are too close to rank with confidence.", "The ground state's Fermi level lies about 0.4 eV below a gap of about 2.1 eV, with 2 holes between them for every 22 atoms."]}, "run_times": {"this_property": ["Our DFT code, r²SCAN single point with Bader charges (22 atoms, 300 k-points, spin-polarised): 2.5 min on 16 vCPUs (AMD EPYC)."]}}